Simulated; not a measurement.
{"formula": "Sr4Sn5Ge2", "space_group": "P2/m", "property": "optical response and colour of a metal", "method": {"name": "r²SCAN", "program": "dft", "known_error": "In our tests on 21 metals, its reflectance near 633 nm missed the measured one by 4 percentage points in the median, but by 19 to 28 in copper, TiN and AuAl₂, and in an earlier test by 38 in VN."}, "notes": ["The spectrum is that of independent particles, without local fields or spin–orbit coupling. The free electrons' damping isn't calculated, but taken as 0.1 eV. The transitions between bands are smeared by 0.1 eV, and their lifetimes, which would smooth peaks and dips, are left out.", "A reflectance is a flat surface's at normal incidence, and the colour is that of its mirror reflection in daylight. They and ε are means over polarisations. The film is free-standing and has that mean ε, and the sunlight is AM1.5G. The sphere is far smaller than the wavelength, and a value for a range is a mean over photon energy. The dip is the lowest clear local minimum from 390 to 750 nm, and its place is only rough.", "The lowest plasmon is taken as the first energy at which ε₁ rises through zero with an ε₂ under 2, or under 5 if that zero is sharp. The strongest peak of energy loss can lie far higher. Over 8 eV ε₁ often grazes zero, so the plasmon can be many eV wide, and another zero could have counted. Its energy hasn't been tested against measurement."], "structure": {"cell": {"a": 7.751, "b": 4.841, "c": 8.935, "beta": 91.24}, "sites": [["Sr", "2m", 0.2554, 0, 0.6088], ["Sr", "2m", 0.2809, 0, 0.1368], ["Sn", "1b", 0, 0.5, 0], ["Sn", "2n", 0.0676, 0.5, 0.3461], ["Sn", "2n", 0.3734, 0.5, 0.8726], ["Ge", "2n", 0.4199, 0.5, 0.3765]], "relaxed_in": "r²SCAN", "starting_structure": "a calculated one from the Alexandria database"}, "values": {"unscreened_plasma_energy_of_free_electrons_eV": 3.24, "least_unscreened_plasma_energy_over_polarisations_eV": 3.02, "polarisation_of_plasmon_and_onset": "in the direction in which the crystal conducts best", "lowest_plasmon_eV": 11.9, "interband_onset_eV": null, "reflectance_percent": {"450 nm": 48, "550 nm": 46, "633 nm": 47, "650 nm": 48}, "permittivity_at_633_nm": {"ε1": -2.4, "ε2": 16}, "dip_in_reflectance": {"wavelength_nm": 560, "reflectance_percent": 46}, "interband_ε2": {"0.5 eV": 54, "0.75 eV": 42, "1 eV": 29, "1.25 eV": 27, "1.5 eV": 19, "2 eV": 15, "3 eV": 11, "5 eV": 5.6}, "plasmonic_quality_−ε1/ε2_at_633_nm": 0.15, "colour_CIELAB": {"L*": 74, "a*": 1, "b*": -2, "C*": 2}, "sunlight_absorbed_by_an_opaque_piece_percent": 46, "daylight_through_a_10_nm_film_percent": 30, "width_of_hyperbolic_range_eV": 0.0, "absorption_of_a_small_sphere_in_water_um2_per_um3": {"400 to 700 nm": 14, "700 to 1350 nm": 8.9}, "mean_interband_ε2_from_800_to_2500_nm": 33}, "ground_state": {"method": "r²SCAN", "program": "dft", "energy_above_hull_meV_per_atom": 54, "magnetic_order": "none"}, "notes_on_the_results": {"notes": ["The free electrons' plasma energy is 3.24 eV (3.6 at 32° from c, 3.1 at 33° from a and 3.0 along b). The plasmon is given for light polarised in the direction in which the crystal conducts best. With the transitions between bands, the lowest plasmon lies at 11.90 eV, where that polarisation's ε₁ rises through zero and ε₂, with the free electrons' part, is 0.25.", "For light polarised in the direction in which the crystal conducts best, the ε₂ of the transitions between bands is already over 1 at 0.3 eV, the lowest energy that is looked at, so no onset is given. A clear window, in which it stays under 1 just above the plasmon, is looked for only where the plasmon lies under 5 eV.", "At 633 nm, by axis, ε is −11 + 20i at 26° from c, 0.64 + 23i at 27° from a and 3.1 + 4.3i along b. Depending on the polarisation, the reflectance runs from 21 to 63%, a contrast of 42 points.", "The absorption of a small sphere of it in water has no strong, clear peak between 0.5 and 5 eV, but rises to 97 μm² per μm³ by 5 eV. The sphere's plasmon needs ε₁ near −3.5 and a small ε₂.", "From 0.94 eV to 5.48 eV, ε₁ is negative for one polarisation and positive for another. But to count as hyperbolic it has to be larger in size than ε₂ in both, and no such range is 0.05 eV wide. Within that stretch it comes nearest at 3.18 eV, where ε is −8.7 + 8.9i at 34° from c and 6.2 + 6.4i along b."]}, "run_times": {"this_property": ["r²SCAN single point with independent-particle optics (11 atoms, 192 k-points, 96-point k-mesh for the optics, 182 bands, k·p interpolation between the k-points): 69 s on 16 vCPUs (AMD EPYC)."]}}